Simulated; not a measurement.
{"formula": "CdP15", "space_group": "P-1", "property": "orbital make-up of the electronic states", "method": {"name": "r²SCAN+rVV10, with Löwdin's projections of the states", "program": "our DFT code", "known_error": "In our tests on 61 crystals, our DFT code and VASP agreed within 0.05 eV on a centre and 1 point on a share nine times in ten, but another choice of orbitals often changes a share by 10 to 60% of itself, and typically moves a centre by 0.1 eV, or by 0.3 for an early metal's d and 0.7 for a metal's p."}, "notes": ["Our DFT code projects the states on free atoms' orbitals, made orthogonal by Löwdin's method, and our own script averages over energy, so counts and shares are approximate.", "A shell's centre is the mean energy of the middle 80% of its filled states, over all its element's atoms, and its marks are the means around their 10% and 90% points. Its count includes its share of the bonds, so a formally empty shell has one too.", "In our tests against measurement (in arXiv:1505.05245 and arXiv:2007.11150), r²SCAN put the d states of Zn and Cd 1.6 to 3.2 eV too high.", "Energies are from the Fermi level, and states are counted down to −17 eV. A shell may have gaps between its marks, so its centre is a mean and needn't be a level. Weight in a distant band can pull a mark far out, and the centre too.", "Densities of states are of both spins, and are converged to about 5%, except beside narrow peaks and in dips. Those at the Fermi level are averaged over about 0.1 eV, so beside a steep edge they take in its tail.", "The rest of the states lies in shells that aren't named, such as most elements' outer s, or in no orbital, as between the atoms. Most metals' empty p shells aren't projected on, so their neighbours' counts and shares take in part of that weight."], "caution": "The crystal's structure or ground state is in some doubt; see the notes after the results.", "values": {"filled_shells": {"Cd 4d": {"electrons_per_atom": 10.0, "centre_eV": -10.04, "lower_mark_eV": -10.5, "upper_mark_eV": -9.4}, "P 3p": {"electrons_per_atom": 3.4, "centre_eV": -5.33, "lower_mark_eV": -11.4, "upper_mark_eV": -2.3}}, "states_at_the_fermi_level_per_eV_per_atom": 0.28, "mean_states_per_eV_per_atom_in_ranges_from_the_fermi_level": {"−1.5 to 0 eV": 0.042, "−0.3 to 0 eV": 0.17, "0 to 0.3 eV": 0.22, "0 to 1.5 eV": 0.49}, "shares_at_the_fermi_level_percent": {"P 3p": 73, "the rest": 27}, "states_at_the_fermi_level_per_eV_per_atom_of_its_element": {"Cd 4d": 0.006, "P 3p": 0.22}}, "structure": {"cell": {"a": 7.021, "b": 9.038, "c": 11.041, "alpha": 100.28, "beta": 99.5, "gamma": 106.57}, "sites": [["Cd", "2i", 0.1948, 0.2738, 0.5125], ["P", "2i", 0.0681, 0.4534, 0.2316], ["P", "2i", 0.0428, 0.8426, 0.3413], ["P", "2i", 0.1079, 0.2444, 0.8643], ["P", "2i", 0.1165, 0.6507, 0.6416], ["P", "2i", 0.1746, 0.8249, 0.0675], ["P", "2i", 0.1683, 0.502, 0.909], ["P", "2i", 0.2031, 0.0749, 0.1416], ["P", "2i", 0.2534, 0.689, 0.3519], ["P", "2i", 0.2631, 0.0715, 0.3481], ["P", "2i", 0.2623, 0.8857, 0.7754], ["P", "2i", 0.3768, 0.5595, 0.6394], ["P", "2i", 0.4227, 0.7738, 0.214], ["P", "2i", 0.4542, 0.5768, 0.842], ["P", "2i", 0.4254, 1, 0.6468], ["P", "2i", 0.4954, 0.1665, 0.0892]], "relaxed_in": "r²SCAN+rVV10", "starting_structure": "a guess, made by putting other elements into another crystal's structure, and relaxing or resizing it with learned potentials"}, "ground_state": {"method": "r²SCAN+rVV10", "program": "our DFT code", "energy_above_hull_meV_per_atom": 58, "magnetic_order": "none"}, "notes_on_the_results": {"notes": ["Within 1.5 eV of the Fermi level the density of states, per eV and atom and averaged over about 0.1 eV, is highest (0.74) at +1.40 eV. Unaveraged, it is under 0.002, as in a gap or a very light band, from about −1.49 to −0.64 eV.", "The remaining notes are on the crystal's structure and ground state.", "The crystal's relaxation moved far from the starting structure.", "The ground state's Fermi level lies about 0.6 eV above a gap of about 0.9 eV, with 2 electrons between them for every 32 atoms."]}, "run_times": {"this_property": ["Our DFT code, r²SCAN+rVV10 single point with density of states (32 atoms, 120 k-points, 560-point k-mesh for the density of states): 3.0 min on 16 vCPUs (Intel Xeon)."]}}